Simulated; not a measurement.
{"formula": "NaNd2RuO6", "space_group": "P2_1/c", "property": "orbital make-up of the electronic states", "method": {"name": "r²SCAN, with Löwdin's projections of the states", "program": "our DFT code", "known_error": "In our tests on 61 crystals, our DFT code and VASP agreed within 0.05 eV on a centre and 1 point on a share nine times in ten, but another choice of orbitals often changes a share by 10 to 60% of itself, and typically moves a centre by 0.1 eV, or by 0.3 for an early metal's d and 0.7 for a metal's p."}, "notes": ["Our DFT code projects the states on free atoms' orbitals, made orthogonal by Löwdin's method, and our own script averages over energy, so counts and shares are approximate.", "A shell's centre is the mean energy of the middle 80% of its filled states, over all its element's atoms, and its marks are the means around their 10% and 90% points. Its count includes its share of the bonds, so a formally empty shell has one too.", "What a shell has below the lowest energy that is counted, as in the 2s bands of N, O and F, is left out, so its count can be short.", "Energies are from the valence-band top, and states are counted down to −12 eV. A shell may have gaps between its marks, so its centre is a mean and needn't be a level. Weight in a distant band can pull a mark far out, and the centre too.", "The shares of the highest filled and the lowest empty state are means over any states that are degenerate with them. Those within 0.3 eV can differ, since a flatter band nearby can outweigh that state.", "The rest of the states lies in shells that aren't named, such as most elements' outer s, or in no orbital, as between the atoms. Most metals' empty p shells aren't projected on, so their neighbours' counts and shares take in part of that weight.", "The d shell of Nd is wide enough to take in part of the neighbours' states, so its weight in the filled states can be too high.", "The remaining notes are on the crystal's structure and ground state.", "Nd is calculated as trivalent, with its 4f electrons held in the core, so their moment and levels are left out. Its PAW file is pslibrary's, regenerated with an added f projector that was set by agreement with VASP.", "r²SCAN can choose the wrong magnetic order, or give one to a crystal that really has none."], "caution": "The crystal's structure or ground state is in some doubt; see the notes after the results.", "structure": {"cell": {"a": 5.501, "b": 5.923, "c": 9.564, "beta": 124.15}, "sites": [["Na", "2a", 0, 0, 0], ["Nd", "4e", 0.2266, 0.0725, 0.7472], ["Ru", "2d", 0.5, 0, 0.5], ["O", "4e", 0.1579, 0.1733, 0.4493], ["O", "4e", 0.2689, 0.7193, 0.4342], ["O", "4e", 0.3844, 0.0463, 0.2686]], "relaxed_in": "r²SCAN", "starting_structure": "a measured one from the Crystallography Open Database"}, "values": {"filled_shells": {"Nd 5d": {"electrons_per_atom": 1.2, "centre_eV": -3.03, "lower_mark_eV": -5.1, "upper_mark_eV": -1.2}, "Ru 4d": {"electrons_per_atom": 5.5, "centre_eV": -4.12, "lower_mark_eV": -5.6, "upper_mark_eV": -0.2}, "O 2p": {"electrons_per_atom": 4.9, "centre_eV": -2.5, "lower_mark_eV": -4.9, "upper_mark_eV": -0.9}}, "shares_within_0.3_eV_of_the_valence_band_top_percent": {"O 2p": 55, "Ru 4d": 38, "Nd 5d": 4, "the rest": 3}, "shares_within_0.3_eV_of_the_conduction_band_bottom_percent": {"Ru 4d": 63, "O 2p": 30, "Nd 5d": 5, "the rest": 3}, "shares_of_the_highest_filled_state_percent": {"O 2p": 57, "Ru 4d": 36, "Nd 5d": 4, "the rest": 2}, "shares_of_the_lowest_empty_state_percent": {"Ru 4d": 65, "O 2p": 26, "Nd 5d": 5, "the rest": 4}}, "ground_state": {"method": "r²SCAN", "program": "our DFT code", "energy_above_hull_meV_per_atom": 0, "magnetic_order_without_4f_moments": "antiferromagnetic"}, "notes_on_the_results": {"notes": ["The remaining notes are on the crystal's structure and ground state.", "Without a U, the gap in r²SCAN of a compound with moments on an open d shell can be several times too narrow.", "The ground state leaves out spin–orbit coupling, which is strong on Ru, and can change or remove the moments, and with them the order and any gap."]}, "run_times": {"this_property": ["Our DFT code, r²SCAN single point with density of states (20 atoms, 100 k-points, 700-point k-mesh for the density of states, spin-polarised): 2.3 min on 16 vCPUs (AMD EPYC)."]}}